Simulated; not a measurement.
{"formula": "MgNiP2O7", "space_group": "P-1", "property": "effective masses", "method": {"name": "r²SCAN+U without spin–orbit coupling or phonons, as the bare bands' conductivity masses, averaged over each edge's carriers at 300 K", "program": "The DFT code and BoltzTraP2 26.3.1"}, "notes": ["A carrier's mass is the harmonic mean over directions.", "The distance to the next band is the least at one k-point, among the states within 0.1 eV of the edge.", "The moments are held in their order, which a real crystal may have lost at 300 K. Another order, even of nearly the same energy, can halve or double a heavy mass.", "Values are capped at 50 mₑ. A heavier mass is only rough, and the interpolation's noise can make it far too light.", "These masses can depend strongly on the U, and with the same U two codes differed by a quarter in one of our tests. Real carriers in such a crystal may hop as small polarons, which are left out.", "The remaining notes are on the crystal's structure and ground state.", "In our tests on oxides of divalent Mn or Ni, the gap in r²SCAN with a U was mostly too narrow, by up to 1.8 eV.", "r²SCAN+U can choose the wrong magnetic order, or give one to a crystal that really has none."], "caution": "Some of these results are doubtful; see the notes after them.", "values": {"electron_mass_mₑ": "over 50", "electron_masses_by_direction_mₑ": {"at 4° from [11−1]": "over 50", "at 18° from [111]": "over 50", "at 10° from [1−10]": "over 50"}, "electron_density_of_states_mass_mₑ": 23, "effective_density_of_conduction_states_at_300_K_per_cm3": 2.8e+21, "distance_to_the_next_conduction_band_of_its_spin_eV": 0.05, "hole_mass_mₑ": 12, "hole_masses_by_direction_mₑ": {"at 6° from [111]": 7.5, "at 27° from [1−1−1]": 13, "at 2° from [01−1]": 24}, "hole_density_of_states_mass_mₑ": 12, "effective_density_of_valence_states_at_300_K_per_cm3": 9.9e+20, "distance_to_the_next_valence_band_of_its_spin_eV": 0.0}, "structure": {"cell": {"a": 6.217, "b": 6.414, "c": 6.775, "alpha": 80.74, "beta": 65.23, "gamma": 80.4}, "sites": [["Mg", "2i", 0.206, 0.1472, 0.365], ["Ni", "2i", 0.407, 0.3204, 0.6954], ["P", "2i", 0.141, 0.6265, 0.1996], ["P", "2i", 0.2642, 0.8324, 0.7483], ["O", "2i", 0.096, 0.9293, 0.6409], ["O", "2i", 0.0992, 0.7618, 0.9915], ["O", "2i", 0.1145, 0.3468, 0.6238], ["O", "2i", 0.2277, 0.4005, 0.1428], ["O", "2i", 0.308, 0.7422, 0.24], ["O", "2i", 0.4199, 0.6371, 0.6424], ["O", "2i", 0.4326, 0.9871, 0.7384]], "relaxed_in": "r²SCAN+U (U = 2.4 eV on Ni)", "starting_structure": "a calculated one from the Materials Project"}, "ground_state": {"method": "r²SCAN+U", "program": "dft", "energy_above_hull_meV_per_atom": 34, "magnetic_order": "antiferromagnetic"}, "notes_on_the_results": {"notes": ["Electrons: 62 mₑ at 4° from [11−1], 360 at 18° from [111] and 2500 at 10° from [1−10], with a harmonic mean of 150. Their density-of-states mass, with all bands and valleys, is 22.9 mₑ. At the edge's own wavevector, the next band of its spin lies 0.10 eV higher. Among the states within 0.1 eV of the edge, that vertical distance falls to about 0.05 eV.", "The magnetic cell is twice as large as the crystal's primitive cell. That folds the bands, so the next band can be the same one, brought from another wavevector.", "The remaining notes are on the crystal's structure and ground state.", "Another structure of this formula, one from the Materials Project in space group P-1 too but with its atoms arranged differently, lies 29 meV per atom below the crystal."], "on_the_method": {"known_error": "We have no test on magnets or on bands as narrow as its electrons' and holes', whose masses depend strongly on the functional and the U, and whose real carriers often hop as small polarons."}}, "run_times": {"this_property": ["r²SCAN+U single point with band energies, 9 runs (44 atoms, 90 k-points, spin-polarised): from 45 s (bands at 2 k-points) to 2.6 min (bands at 160 k-points) on 16 vCPUs (AMD EPYC), summing to 16 min.", "BoltzTraP2, band interpolation and Boltzmann transport (44 atoms, 18 bands, 349 irreducible k-points): 12 s on 4 vCPUs (Intel Xeon).", "Together these used 4.4 vCPU-hours."]}}